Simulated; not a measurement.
{"formula": "C20H16O2", "space_group": "P-1", "property": "relaxed structure and formation energy", "method": {"name": "r²SCAN+rVV10", "program": "dft", "known_error": "On molecular and organic crystals with hydrogen in our tests, none with a Hubbard U, it put 14 formation energies 0.1 eV per atom below their measured enthalpies, and made volumes 5% too small, on average. Its competing phases and elements may have used any of our builds. Put on one zero, their energies agreed within 0.13 meV per atom in nine of ten, but about one magnetic run in fifty ended in another state."}, "notes": ["The hull is built from a list of measured and predicted phases of these elements, in the same method. Most of those were relaxed by a learned potential and then loosely by DFT, which in a few left the potential's cell as it was.", "The formation energy leaves out zero-point energy, which matters with so much hydrogen.", "The cohesive energy is relative to free atoms, and not to free molecules.", "An organic compound can lie far above the hull and still keep, since its bonds change only over high barriers.", "The groups are judged by their atoms' distances, and leave out bonds to metals.", "A label such as C1 counts that element's sites, in the structure's order.", "The formation energy is relative to graphite, H₂ molecules and O₂ molecules.", "Our list of phases has no other structure of this formula, so none was compared.", "In a crystal of molecules, the gap in r²SCAN+rVV10 was typically 35 to 45% narrower than by G₀W₀ in our tests."], "structure": {"cell": {"a": 5.479, "b": 9.168, "c": 14.101, "alpha": 91.66, "beta": 97.54, "gamma": 105.3}, "sites": [["C", "2i", 0.0174, 0.096, 0.34], ["C", "2i", 0.0245, 0.8916, 0.2145], ["C", "2i", 0.0773, 0.9475, 0.32], ["C", "2i", 0.0815, 0.2135, 0.979], ["C", "2i", 0.0773, 0.3171, 0.6108], ["C", "2i", 0.1111, 0.2363, 0.3106], ["C", "2i", 0.0993, 0.1606, 0.6231], ["C", "2i", 0.1199, 0.7563, 0.0807], ["C", "2i", 0.1727, 0.8084, 0.1768], ["C", "2i", 0.1772, 0.0789, 0.8458], ["C", "2i", 0.1908, 0.9314, 0.5999], ["C", "2i", 0.2292, 0.1299, 0.9419], ["C", "2i", 0.2545, 0.0939, 0.5819], ["C", "2i", 0.2722, 0.4218, 0.5618], ["C", "2i", 0.305, 0.294, 0.2506], ["C", "2i", 0.341, 0.4448, 0.2251], ["C", "2i", 0.3274, 0.5775, 0.866], ["C", "2i", 0.3605, 0.7266, 0.8416], ["C", "2i", 0.4596, 0.2098, 0.2165], ["C", "2i", 0.5235, 0.5084, 0.1679], ["H", "2i", 0.0201, 0.3203, 0.3349], ["H", "2i", 0.1237, 0.2541, 0.0539], ["H", "2i", 0.2369, 0.6915, 0.0525], ["H", "2i", 0.2248, 0.5112, 0.2521], ["H", "2i", 0.2755, 0.952, 0.3482], ["H", "2i", 0.1843, 0.5272, 0.9104], ["H", "2i", 0.2272, 0.3896, 0.4848], ["H", "2i", 0.2641, 0.5385, 0.573], ["H", "2i", 0.2953, 0.0157, 0.817], ["H", "2i", 0.2427, 0.7929, 0.8674], ["H", "2i", 0.3284, 0.7837, 0.2235], ["H", "2i", 0.3851, 0.1045, 0.988], ["H", "2i", 0.3985, 0.145, 0.5379], ["H", "2i", 0.4398, 0.0949, 0.2364], ["H", "2i", 0.4644, 0.4112, 0.585], ["H", "2i", 0.4469, 0.3748, 0.8501], ["O", "2i", 0.1036, 0.6467, 0.363], ["O", "2i", 0.2902, 0.8375, 0.5696]], "relaxed_in": "r²SCAN+rVV10", "before_relaxation": {"source": "a measured one from the Crystallography Open Database", "space_group": "P-1", "cell": {"a": 5.732, "b": 9.388, "c": 14.303, "alpha": 92.46, "beta": 94.67, "gamma": 104.91}, "sites": [["C", "2i", 0, 0.0935, 0.3379], ["C", "2i", 0.0136, 0.8905, 0.2143], ["C", "2i", 0.0612, 0.948, 0.3178], ["C", "2i", 0.0785, 0.2144, 0.9732], ["C", "2i", 0.0802, 0.3078, 0.6098], ["C", "2i", 0.09, 0.2294, 0.31], ["C", "2i", 0.105, 0.1559, 0.6222], ["C", "2i", 0.1096, 0.7582, 0.0808], ["C", "2i", 0.157, 0.811, 0.1751], ["C", "2i", 0.1764, 0.0834, 0.8421], ["C", "2i", 0.2019, 0.9346, 0.6012], ["C", "2i", 0.2216, 0.1355, 0.9353], ["C", "2i", 0.2547, 0.0907, 0.5812], ["C", "2i", 0.2718, 0.4129, 0.5627], ["C", "2i", 0.2832, 0.2888, 0.2502], ["C", "2i", 0.3185, 0.4348, 0.2271], ["C", "2i", 0.3542, 0.5813, 0.8611], ["C", "2i", 0.3851, 0.7263, 0.8394], ["C", "2i", 0.4354, 0.2099, 0.2161], ["C", "2i", 0.4979, 0.4983, 0.1718], ["H", "2i", 0.0161, 0.2993, 0.333], ["H", "2i", 0.1097, 0.2495, 0.036], ["H", "2i", 0.2067, 0.7044, 0.055], ["H", "2i", 0.2193, 0.4904, 0.2493], ["H", "2i", 0.231, 0.9571, 0.3401], ["H", "2i", 0.2326, 0.5379, 0.8981], ["H", "2i", 0.2541, 0.3852, 0.4966], ["H", "2i", 0.2547, 0.5114, 0.5721], ["H", "2i", 0.2752, 0.03, 0.8169], ["H", "2i", 0.285, 0.7809, 0.862], ["H", "2i", 0.2862, 0.7924, 0.2116], ["H", "2i", 0.3499, 0.1167, 0.9725], ["H", "2i", 0.3756, 0.1377, 0.5449], ["H", "2i", 0.4161, 0.1122, 0.2307], ["H", "2i", 0.4293, 0.4091, 0.5892], ["H", "2i", 0.4817, 0.4041, 0.8432], ["O", "2i", 0.0953, 0.6577, 0.3644], ["O", "2i", 0.3027, 0.8439, 0.572]]}}, "values": {"formation_energy_eV_per_atom": -0.072, "energy_above_hull_meV_per_atom": 198, "cohesive_energy_eV_per_atom": 5.26, "band_gap_eV": 2.13, "gap_is_direct": true, "least_direct_gap_eV": 2.13, "density_g_per_cm3": 1.42, "volume_Å3_per_atom": 8.89, "magnetic_order": "none", "covalent_groups_of_non_metals_per_formula_unit": {"C20H16O2": 1}, "dimensions_of_bonding": 0, "is_polar": false, "nearest_neighbours_Å": {"C–H": 1.08, "C–O": 1.22, "C–C": 1.35}, "neighbours": {"C1, C2 and C7": "3 C at 1.35 to 1.52 Å", "C3": "1 H at 1.10 Å and 3 C (1 at 1.51 and 2 at 1.52 Å)", "C4, C6, C8, C9, C10, C12, C13, C16, C17, C18, C19 and C20": "1 H at 1.08 to 1.09 Å and 2 C at 1.35 to 1.48 Å (C–C–C 110 to 132°)", "C5 and C11": "1 O at 1.22 to 1.23 Å and 2 C at 1.48 to 1.49 Å", "C14": "3 H (2 at 1.09 and 1 at 1.10 Å) and 1 C at 1.49 Å", "C15": "3 C (1 at 1.40, 1 at 1.41 and 1 at 1.45 Å)", "H1, H2, H3, H4, H5, H6, H7, H8, H9, H10, H11, H12, H13, H14, H15 and H16": "1 C at 1.08 to 1.10 Å", "O1 and O2": "1 C at 1.22 to 1.23 Å"}, "lowest_mixture_of_other_formulas": [{"formula": "C", "share_of_atoms": 0.447}, {"formula": "CH4", "space_group": "I-43m", "share_of_atoms": 0.395, "formation_energy_eV_per_atom": -0.258, "structure_is_from": "the Materials Project"}, {"formula": "H2O", "space_group": "R-3", "share_of_atoms": 0.158, "formation_energy_eV_per_atom": -1.067, "structure_is_from": "the Materials Project"}], "energy_above_that_mixture_meV_per_atom": 198}, "measured": ["Measured at an unlisted temperature: a = 5.732 Å, b = 9.388 Å, c = 14.303 Å, α = 92.46°, β = 94.67° and γ = 104.91° (Dhevalapally et al., Organic & Biomolecular Chemistry, 2017; COD 7155958). The relaxed volume is 8.6% smaller. In the measured cell, the relaxed fractional coordinates put every atom but H within 0.17 Å of its measured place, and every H within 0.34 Å. A measured place of H is often rough, above all where it was found with X-rays, which hardly see H and put it too near the atom that it is bonded to."], "notes_on_the_results": {"notes": ["DFT reaches this structure both by itself and after a learned potential has taken the relaxation's first steps. No distortion of lower symmetry was looked for, except any that an order of spins or orbitals brings, so the crystal may be unstable against one.", "Its volume ends 9% smaller than in the measured structure from which it began. The calculation leaves out thermal and zero-point expansion.", "The strongest bonds, judged by their lengths, form separate C₂₀H₁₆O₂ groups, and the shortest contact between those is H–H at 2.14 Å. Between atoms other than H it is C–O at 3.08 Å.", "No moments survive from a start with parallel spins.", "The band gap is direct, at the zone-boundary point k = (0.5, −0.5, 0). Here k is in the reciprocal axes of the conventional cell."]}, "run_times": {"relaxation_and_ground_state": ["The learned potential PET-MAD, first guess at the structure, which DFT may not use (76 atoms): 42 s on 4 vCPUs (Intel Xeon).", "r²SCAN+rVV10 single point, 2 runs (76 atoms, 16 k-points, spin-polarised): 37 to 43 s each on 16 vCPUs (Intel Xeon).", "r²SCAN+rVV10 relaxation, 5 runs (76 atoms): from 14 s (12 k-points, 2 steps) to 72 s (16 k-points, 14 steps) on 16 vCPUs (Intel Xeon), summing to 3.1 min.", "r²SCAN+rVV10 single point with band energies, 2 runs (76 atoms, 18 k-points): 24 s (bands at 38 k-points) and 46 s (bands at 70 k-points) on 16 vCPUs (Intel Xeon).", "Together these used 93 vCPU-minutes."]}}